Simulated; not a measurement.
{"formula": "Ca2MnHfO6", "space_group": "P2_1/c", "property": "Bader charges", "method": {"name": "r²SCAN+U (U = 1.7 eV on Mn), with Bader's analysis of the density", "program": "our DFT code", "known_error": "In our tests on over 100 crystals, our DFT code's and VASP's mean charges of an element differed by 0.01 e in the median, and by about 0.3 e at most, in perchlorates, where our DFT code's match a calculation with all the electrons."}, "notes": ["A Bader charge is not an oxidation state: in a salt it's usually smaller, and in an alloy it also counts how the atoms share the space.", "Our own script averages the atoms' charges, and gives any maximum of the density on a bond between two like atoms of a non-metal or metalloid to those atoms.", "The values leave out spin–orbit coupling.", "The remaining notes are on the crystal's structure and ground state.", "In our tests on oxides, the gap in r²SCAN with a U missed measured ones by 0.5 eV on average, and was about as often too wide as too narrow.", "r²SCAN+U can choose the wrong magnetic order, or give one to a crystal that really has none."], "caution": "The crystal's structure or ground state is in some doubt; see the notes after the results.", "values": {"mean_charges_e": {"Ca": 1.6, "Mn": 2.05, "Hf": 2.65, "O": -1.32}, "mean_basin_volumes_Å3": {"Ca": 11.4, "Mn": 6.6, "Hf": 9.7, "O": 12.7}}, "structure": {"cell": {"a": 5.414, "b": 5.51, "c": 9.392, "beta": 124.86}, "sites": [["Ca", "4e", 0.2388, 0.0438, 0.7489], ["Mn", "2a", 0, 0, 0], ["Hf", "2d", 0.5, 0, 0.5], ["O", "4e", 0.1525, 0.2178, 0.4564], ["O", "4e", 0.2385, 0.6993, 0.4566], ["O", "4e", 0.3222, 0.0228, 0.2394]], "relaxed_in": "r²SCAN+U (U = 1.7 eV on Mn)", "starting_structure": "a calculated one from the Alexandria database"}, "ground_state": {"method": "r²SCAN+U", "program": "our DFT code", "energy_above_hull_meV_per_atom": 5, "magnetic_order": "antiferromagnetic"}, "notes_on_the_results": {"notes": ["The remaining notes are on the crystal's structure and ground state.", "In rougher runs, whose k-points may differ, another magnetic order has nearly the lowest one's energy, and a gap in r²SCAN+U that is about 0.3 eV wider."]}, "run_times": {"this_property": ["Our DFT code, r²SCAN+U single point with Bader charges (20 atoms, 200 k-points, spin-polarised): 78 s on 16 vCPUs (AMD EPYC)."]}}